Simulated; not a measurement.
{"formula": "Th2BeC2", "space_group": "I4/mmm", "property": "orbital make-up of the electronic states", "method": {"name": "r²SCAN, with Löwdin's projections of the states", "program": "our DFT code", "known_error": "In our tests on 61 crystals, our DFT code and VASP agreed within 0.05 eV on a centre and 1 point on a share nine times in ten, but another choice of orbitals often changes a share by 10 to 60% of itself, and typically moves a centre by 0.1 eV, or by 0.3 for an early metal's d and 0.7 for a metal's p."}, "notes": ["Our DFT code projects the states on free atoms' orbitals, made orthogonal by Löwdin's method, and our own script averages over energy, so counts and shares are approximate.", "A shell's centre is the mean energy of the middle 80% of its filled states, over all its element's atoms, and its marks are the means around their 10% and 90% points. Its count includes its share of the bonds, so a formally empty shell has one too.", "Energies are from the Fermi level, and states are counted down to −12 eV, or −17 for Th 6d and C 2p. A shell may have gaps between its marks, so its centre is a mean and needn't be a level. Weight in a distant band can pull a mark far out, and the centre too.", "Densities of states are of both spins, and are converged to about 5%, except beside narrow peaks and in dips. Those at the Fermi level are averaged over about 0.1 eV, so beside a steep edge they take in its tail.", "The rest of the states lies in shells that aren't named, such as most elements' outer s, or in no orbital, as between the atoms. Most metals' empty p shells aren't projected on, so their neighbours' counts and shares take in part of that weight.", "The d shell of Th is wide enough to take in part of the neighbours' states, so its weight in the filled states and at the Fermi level can be too high.", "The f shell of Th is empty in the free atom, so its count is mixed in from other states, and its weight in the filled states and at the Fermi level depends much on the projection.", "These states are calculated without spin–orbit coupling, which would split Th 5f and Th 6d."], "structure": {"cell": {"a": 3.82, "c": 11.723}, "sites": [["Th", "4e", 0, 0, 0.3555], ["Be", "2a", 0, 0, 0], ["C", "4e", 0, 0, 0.1492]], "relaxed_in": "r²SCAN", "starting_structure": "a calculated one, made by putting other elements into a structure from the Materials Project or the Crystallography Open Database and relaxing it with the learned potential PET-OMat"}, "values": {"filled_shells": {"Th 6d": {"electrons_per_atom": 2.4, "centre_eV": null, "lower_mark_eV": null, "upper_mark_eV": -0.6}, "Th 5f": {"electrons_per_atom": 0.5, "centre_eV": -1.9, "lower_mark_eV": -6.0, "upper_mark_eV": -0.2}, "C 2p": {"electrons_per_atom": 3.1, "centre_eV": -2.58, "lower_mark_eV": -4.1, "upper_mark_eV": -1.2}}, "states_at_the_fermi_level_per_eV_per_atom": 0.51, "mean_states_per_eV_per_atom_in_ranges_from_the_fermi_level": {"−1.5 to 0 eV": 0.39, "−0.3 to 0 eV": 0.46, "0 to 0.3 eV": 0.46, "0 to 1.5 eV": 0.41}, "shares_at_the_fermi_level_percent": {"Th 6d": 41, "Th 5f": 25, "C 2p": 14, "the rest": 20}, "states_at_the_fermi_level_per_eV_per_atom_of_its_element": {"Th 6d": 0.53, "Th 5f": 0.31, "C 2p": 0.17}}, "ground_state": {"method": "r²SCAN", "program": "our DFT code", "energy_above_hull_meV_per_atom": 0, "magnetic_order": "none"}, "notes_on_the_results": {"notes": ["Part of Th 6d lies far down, among the s bands, which pull its lower mark down to −8.4 eV, and can pull its centre too, which comes out at −2.89 eV, so neither is given as a value.", "Within 1.5 eV of the Fermi level the density of states, per eV and atom and averaged over about 0.1 eV, is highest (0.70) at the upper end of that range. Within 1.5 eV of the Fermi level it is lowest (0.26) at −0.90 eV."]}, "run_times": {"this_property": ["Our DFT code, r²SCAN single point with density of states (5 atoms, 10×10×10 k-mesh, 18×18×18 k-mesh for the density of states): 9 s on 16 vCPUs (Intel Xeon)."]}}